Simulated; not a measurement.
{"material": "amorphous Al₆₀Ca₄₀ oxide", "family": "silicate glasses and oxynitrides", "design": {"base": "Al", "second": "Ca", "second_percent": 40, "third": null, "third_percent": 0, "fourth": null, "fourth_percent": 0, "nitrogen": 0}, "nominal_atomic_percent": {"Al": 26.09, "Ca": 17.39, "O": 56.52}, "method": "One cell of this glass, which learned potentials quenched from the melt and DFT then relaxed. One cell's values scatter about the glass's. Springs kept the hot anions from pairing. So fast a quench leaves more disorder than a real glass has, and the composition may really crystallise or unmix. VASP then calculated the cells in r²SCAN+rVV10 at one k-point, without spin. A cell counts as relaxed if no force is over 0.15 eV/Å. A learned potential proposes how the ions follow a strain or a field, and directions in which it slides are pinned. That can leave one cell's modulus a fifth too high. The moduli are Voigt's averages, an upper bound. Neighbours are counted within 1.32 times the cation's usual distance to its three nearest anions, and their means are over the cations. The mean bond length averages each kind of bond's median. The formation energy is from the elements' crystals and molecules, whose runs had their own cutoff and k-meshes, with no correction. The electrons' responses are plain r²SCAN's. The spectrum is of independent electrons on a finer mesh, with the empty bands raised by HSE06's shift. Tauc's line is fitted where α is 30,000 to 200,000 per cm, and no gap is given where it ends well below the cells' lowest transitions. The index is at 633 nm, from ε∞ in a finite field, with that spectrum's dispersion.", "check_against_measurements": {"summary": "Against measurements on dense films and bulk glasses of oxides and oxynitrides, this method's mean error, and its root-mean-square error in a change, were: density 1% low and 5% (45 cases); Young's modulus 18% low and 21% (29 cases); index 1% high and 3% (34 cases); dielectric constant κ 3% low and 37% (76 cases); Tauc gap 13% low and 23% (31 cases, and 1 with no value). Over amorphous materials of all sorts, they were 1% high and 2% for 50 bond lengths, and 1% high and 13% for 53 coordination numbers. No formation energy or thermal conductivity was compared.", "properties": {"density": {"bar": "met", "least_change_taken_as_resolved": "12%"}, "Young's modulus": {"bar": "missed, with an error in a change of 21% (23% among films), against a bar of 11% and 64% for predicting no change", "least_change_taken_as_resolved": "26%"}, "refractive index": {"bar": "missed, with an error in a change of 4.1% among films, against a bar of 3.5% and 19% for predicting no change", "least_change_taken_as_resolved": "7%"}, "dielectric constant κ": {"bar": "missed, with an error in a change of 37% (45% among films), against a bar of 15% and 90% for predicting no change", "least_change_taken_as_resolved": "57%"}, "Tauc gap": {"bar": "missed, with an error in a change of 23%, against a bar of 9% and 39% for predicting no change", "least_change_taken_as_resolved": "26%"}, "mean bond length": {"bar": "missed, with an error in a change of 2.7% among films, against a bar of 2% and 22% for predicting no change", "least_change_taken_as_resolved": "4%"}, "mean coordination number": {"bar": "missed, with an error in a change of 13% (15% among films), against a bar of 10% and 69% for predicting no change", "least_change_taken_as_resolved": "17%"}}}, "atoms_in_the_cell": {"Al": 26, "Ca": 18, "O": 57}, "density_g_per_cm3": 2.811, "youngs_modulus_gpa": 84.862, "mean_coordination": 4.818, "mean_bond_length_angstrom": 2.076, "formation_energy_ev_per_atom": -3.246, "static_dielectric_constant": 9.082, "refractive_index": 1.669, "tauc_gap_ev": 5.41, "bulk_modulus_gpa": 75.033, "shear_modulus_gpa": 32.353, "electronic_dielectric_constant": 2.732, "hse06_gap_between_levels_at_gamma_ev": 4.865, "failures": [], "structure_from_the_learned_potential": {"cubic_cell_side_angstrom": 11.145, "positions_angstrom": {"Al": [[4.296, 0.373, 4.436], [2.381, 4.009, 9.927], [2.84, 8.887, 4.533], [5.781, 2.849, 5.36], [5.958, 8.336, 3.798], [5.929, 3.161, 2.126], [11.032, 9.052, 7.57], [7.343, 0.674, 0.137], [6.217, 6.927, 8.707], [3.165, 3.945, 1.812], [4.499, 6.811, 2.462], [9.844, 4.785, 4.49], [11.098, 7.778, 3.426], [10.056, 10.371, 1.866], [0.132, 0.875, 8.377], [8.222, 5.116, 7.156], [10.145, 7.505, 0.764], [9.551, 10.041, 10.106], [4.523, 0.809, 1.239], [5.067, 9.073, 6.51], [3.343, 1.156, 9.541], [9.304, 7.093, 9.289], [4.912, 5.528, 0.055], [6.959, 0.236, 5.755], [0.069, 2.548, 6.029], [6.87, 11.052, 2.603]], "Ca": [[3.011, 6.889, 7.891], [5.941, 3.473, 8.811], [3.074, 3.588, 6.87], [10.697, 4.373, 8.973], [2.53, 11.088, 6.884], [7.719, 5.534, 2.428], [8.402, 1.707, 8.053], [6.907, 8.521, 0.568], [0.883, 1.253, 0.107], [9.011, 1.934, 3.041], [0.066, 4.728, 1.33], [1.87, 5.44, 4.159], [5.419, 5.785, 5.443], [9.845, 10.55, 5.173], [8.107, 8.235, 6.797], [6.14, 10.614, 8.989], [0.24, 6.58, 6.359], [1.351, 1.482, 3.691]], "O": [[3.626, 2.894, 9.285], [10.427, 1.593, 4.791], [11.041, 0.676, 2.02], [6.039, 6.642, 3.342], [6.283, 3.58, 3.794], [10.283, 6.361, 10.528], [8.226, 3.897, 8.376], [0.071, 4.246, 5.523], [3.167, 0.774, 0.137], [6.865, 6.236, 7.249], [6.974, 1.82, 1.665], [10.303, 9.311, 0.412], [10.452, 6.394, 4.264], [1.837, 4.918, 8.538], [5.796, 10.977, 0.491], [1.631, 3.541, 2.524], [9.561, 4.135, 2.862], [8.412, 4.839, 5.458], [0.172, 10.739, 7.194], [8.451, 11.111, 1.578], [4.288, 2.562, 1.781], [10.602, 2.342, 7.684], [6.055, 4.544, 1.013], [10.323, 9.348, 3.252], [3.618, 5.362, 2.768], [7.876, 10.261, 10.366], [5.3, 3.939, 6.639], [6.925, 1.875, 6.282], [1.17, 7.982, 7.857], [0.843, 3.464, 10.684], [6.214, 8.217, 5.497], [7.699, 0.265, 4.167], [4.903, 7.115, 0.799], [5.041, 0.249, 2.874], [1.699, 1.959, 6.022], [4.211, 0.225, 8.383], [5.173, 5.744, 9.474], [1.687, 0.94, 9.043], [10.161, 8.546, 6.143], [5.433, 8.44, 8.128], [6.759, 9.309, 2.69], [3.283, 4.716, 0.18], [6.986, 1.575, 9.795], [9.823, 8.793, 8.883], [4.144, 8.279, 3.468], [3.082, 5.712, 5.955], [4.274, 1.987, 5.004], [3.393, 8.813, 6.217], [10.237, 0.459, 9.726], [1.485, 7.853, 4.29], [5.308, 10.665, 5.669], [7.614, 7.412, 9.616], [8.553, 7.241, 1.363], [0.268, 7.007, 1.849], [2.724, 10.692, 4.389], [7.844, 10.527, 6.985], [9.567, 6.183, 7.794]]}}, "structure_relaxed_by_dft": {"cubic_cell_side_angstrom": 11.131, "positions_angstrom": {"Al": [[4.287, 0.378, 4.437], [2.383, 4.005, 9.902], [2.825, 8.869, 4.537], [5.788, 2.859, 5.362], [5.951, 8.332, 3.796], [5.925, 3.163, 2.129], [11.009, 9.037, 7.552], [7.33, 0.662, 0.139], [6.209, 6.913, 8.7], [3.156, 3.938, 1.804], [4.493, 6.807, 2.456], [9.828, 4.768, 4.483], [11.067, 7.771, 3.438], [10.042, 10.359, 1.858], [0.134, 0.877, 8.361], [8.205, 5.101, 7.147], [10.154, 7.501, 0.769], [9.538, 10.026, 10.084], [4.518, 0.811, 1.241], [5.062, 9.066, 6.506], [3.345, 1.153, 9.527], [9.294, 7.074, 9.279], [4.91, 5.519, 0.046], [6.951, 0.241, 5.755], [0.073, 2.553, 6.016], [6.856, 11.049, 2.602]], "Ca": [[3.001, 6.88, 7.886], [5.94, 3.466, 8.8], [3.079, 3.585, 6.844], [10.687, 4.364, 8.952], [2.526, 11.071, 6.876], [7.723, 5.538, 2.429], [8.399, 1.707, 8.054], [6.907, 8.513, 0.577], [0.883, 1.25, 0.107], [9.011, 1.934, 3.031], [0.056, 4.723, 1.313], [1.865, 5.435, 4.142], [5.411, 5.781, 5.43], [9.829, 10.542, 5.175], [8.095, 8.225, 6.802], [6.131, 10.594, 8.988], [0.246, 6.568, 6.342], [1.343, 1.478, 3.682]], "O": [[3.624, 2.888, 9.257], [10.404, 1.6, 4.785], [11.019, 0.683, 2.016], [6.036, 6.64, 3.329], [6.277, 3.588, 3.793], [10.283, 6.355, 10.519], [8.209, 3.892, 8.38], [0.085, 4.247, 5.504], [3.164, 0.789, 0.137], [6.858, 6.233, 7.237], [6.947, 1.801, 1.667], [10.297, 9.302, 0.406], [10.395, 6.392, 4.261], [1.831, 4.911, 8.512], [5.779, 10.953, 0.483], [1.62, 3.538, 2.516], [9.554, 4.125, 2.85], [8.399, 4.789, 5.457], [0.17, 10.725, 7.179], [8.44, 11.093, 1.568], [4.283, 2.562, 1.787], [10.595, 2.346, 7.672], [6.056, 4.536, 1.003], [10.301, 9.343, 3.249], [3.616, 5.353, 2.76], [7.866, 10.242, 10.347], [5.302, 3.951, 6.636], [6.917, 1.875, 6.294], [1.16, 7.965, 7.836], [0.849, 3.457, 10.659], [6.209, 8.209, 5.495], [7.684, 0.28, 4.164], [4.909, 7.103, 0.794], [5.027, 0.247, 2.874], [1.698, 1.948, 6.016], [4.204, 0.207, 8.372], [5.153, 5.732, 9.449], [1.688, 0.938, 9.031], [10.14, 8.534, 6.123], [5.442, 8.434, 8.12], [6.754, 9.305, 2.689], [3.284, 4.701, 0.172], [6.981, 1.578, 9.789], [9.803, 8.773, 8.864], [4.133, 8.265, 3.473], [3.08, 5.711, 5.933], [4.282, 1.991, 5.01], [3.389, 8.799, 6.217], [10.22, 0.461, 9.708], [1.463, 7.841, 4.308], [5.303, 10.654, 5.665], [7.604, 7.379, 9.621], [8.559, 7.241, 1.366], [0.276, 6.997, 1.866], [2.717, 10.678, 4.398], [7.844, 10.512, 6.976], [9.552, 6.17, 7.78]]}}, "run_times": ["melt and quench on the learned potential PET-MAD-S 1.6 (with VASP's single points, to correct its pressure), 6 runs (99 to 101 atoms): 5,315 to 8,053 s each on 4 vCPUs (AMD EPYC, Intel Xeon).", "r²SCAN+rVV10 relaxation in VASP, 6 runs (99 to 101 atoms): 225 to 572 s each on 16 vCPUs (AMD EPYC, Intel Xeon).", "r²SCAN response to a field in VASP, 4 runs (99 to 101 atoms): 1,117 to 1,870 s each on 16 vCPUs (AMD EPYC, Intel Xeon).", "r²SCAN+rVV10 force constants in VASP, 4 runs (99 to 101 atoms): 457 to 739 s each on 16 vCPUs (AMD EPYC).", "r²SCAN+rVV10 elastic constants in VASP, 6 runs (99 to 101 atoms): 640 to 1,029 s each on 16 vCPUs (AMD EPYC, Intel Xeon).", "HSE06 levels in VASP, 4 runs (99 to 101 atoms): 104 to 206 s each on 16 vCPUs (AMD EPYC, Intel Xeon).", "r²SCAN optical spectrum in VASP, 4 runs (99 to 101 atoms): 386 to 525 s each on 16 vCPUs (AMD EPYC, Intel Xeon)."]}